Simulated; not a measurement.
{"material": "amorphous Al₈₀Mg₁₄Sr₆ oxide", "nominal_atomic_percent": {"Al": 33.33, "Mg": 5.83, "O": 58.33, "Sr": 2.5}, "how_its_cells_were_made": "The learned potential PET-MAD-S 1.6 cooled 6 melts of about 102 atoms (starting temperature 3000 to 3800 K) at 67 to 84 K/ps, with its pressure corrected to DFT's, to 45% of their starting temperature, and then to 300 K in a few ps. VASP, in r²SCAN+rVV10 without spin, then relaxed each glass's atoms and volume at 0 K. Springs kept the hot anions from pairing. So fast a quench leaves more disorder than a real glass has, and the composition may really crystallise or unmix.", "cell": "Number 5 of 6. One cell's values scatter about the glass's.", "atoms_in_the_cell": {"Al": 34, "Mg": 6, "O": 60, "Sr": 3}, "structure": {"method": "A learned potential's quench, last relaxed in r²SCAN+rVV10 by our DFT code.", "cubic_cell_side_angstrom": 10.582, "positions_angstrom": {"Al": [[7.67, 2.38, 2.6], [0.19, 6.32, 1.24], [0.54, 7.83, 9.41], [2.76, 3.32, 0.47], [0.57, 9.36, 1.33], [1.89, 7.2, 3.17], [9.88, 2.62, 4.17], [4.99, 0.69, 9.25], [3.56, 9.59, 2.85], [8.84, 1.8, 8.47], [10.22, 9.92, 7.51], [8.45, 10.09, 2.54], [5.78, 9.11, 7.69], [7.6, 2.77, 6.05], [3.47, 3.47, 8.08], [3.41, 9.68, 5.47], [4.87, 1.32, 6.36], [5.5, 0.79, 1.78], [2.16, 2.28, 5.41], [7.82, 10.27, 5.81], [6.59, 2.8, 10.49], [1.54, 4.03, 2.94], [4.96, 5.26, 0.86], [5.21, 4.56, 5.81], [3.83, 6.83, 7.15], [2.54, 6.12, 9.58], [2.75, 0.38, 0.63], [4.86, 6.57, 3.98], [6.21, 9.02, 3.34], [4.5, 3.25, 3.46], [10.3, 5.76, 4.65], [7.81, 6.82, 2.58], [1.08, 1.17, 9.36], [7.75, 5.19, 0.38]], "Mg": [[10.4, 2.04, 0.96], [0.43, 10.34, 4.37], [3.82, 8.38, 0.15], [2.84, 9.43, 8.19], [6.52, 4.57, 8.4], [1.09, 7.14, 6.55]], "O": [[5.75, 4.31, 10.19], [9.12, 2.61, 6.93], [7.79, 8.54, 2.0], [10.52, 8.2, 7.82], [9.62, 10.09, 5.84], [8.99, 0.07, 8.49], [3.64, 7.4, 3.05], [2.74, 3.27, 3.98], [9.46, 2.08, 2.56], [3.69, 10.21, 9.85], [10.06, 5.83, 6.37], [0.61, 1.66, 4.82], [5.43, 1.54, 0.16], [0.91, 0.38, 0.42], [5.24, 9.52, 1.87], [1.21, 0.05, 8.04], [6.51, 5.99, 1.46], [0.59, 7.78, 2.14], [7.73, 3.46, 1.08], [1.32, 3.14, 1.45], [3.22, 0.9, 5.57], [6.23, 10.05, 9.08], [0.12, 4.16, 4.01], [10.2, 8.69, 10.56], [7.89, 5.74, 9.3], [8.85, 6.39, 3.94], [4.56, 10.15, 6.99], [4.88, 2.85, 5.38], [9.04, 6.01, 1.31], [2.81, 8.33, 6.52], [6.9, 4.37, 6.42], [4.93, 7.68, 8.23], [2.32, 6.09, 7.77], [1.54, 5.62, 2.23], [4.75, 6.4, 5.72], [2.48, 9.3, 1.4], [2.13, 3.1, 6.99], [5.14, 4.84, 3.92], [7.42, 0.71, 1.74], [2.19, 9.45, 4.08], [0.71, 6.14, 10.11], [1.2, 6.71, 4.66], [2.75, 4.29, 9.57], [5.84, 2.24, 2.82], [2.61, 1.85, 10.08], [7.52, 10.02, 4.08], [4.75, 9.53, 4.29], [4.6, 4.71, 7.52], [3.65, 0.83, 2.11], [2.27, 8.02, 9.47], [3.87, 6.43, 0.17], [10.29, 2.28, 9.49], [6.78, 1.15, 6.23], [3.98, 3.94, 1.64], [6.42, 7.33, 3.76], [8.11, 2.81, 4.37], [7.39, 2.61, 8.98], [7.17, 8.9, 6.69], [10.17, 10.12, 2.62], [4.55, 1.98, 8.06]], "Sr": [[0.16, 4.35, 8.02], [7.81, 6.68, 6.11], [7.88, 8.58, 10.01]]}}, "density": {"method": "The volume that VASP's r²SCAN+rVV10 gave after the learned potential's quench.", "known_error": "It was 4% from the measured density (root mean square) in 45 oxide glasses and dense films.", "g_per_cm3": 3.2}, "thermal_conductivity": {"method": "Calculated by the harmonic theory of Allen and Feldman, in r²SCAN+rVV10 without spin, by our plane-wave PAW DFT code. That relaxed the cell's atoms again at its volume, to 0.003 eV/Å, and found its force constants by perturbation theory, at 500 eV and Γ. They were interpolated to 4×4×4 wavevectors, with the long-ranged forces of the Born charges. A mode's diffusivity sums its couplings to the others by the heat flux, and we gave that sum's delta function a Gaussian's standard deviation of 1.4 meV, which is four spacings of the lower half of the modes. The modes have Bose–Einstein statistics, and the structure is frozen at every temperature. Anharmonicity, the long free paths of sound waves, any electrons' heat and a film's interfaces are left out.", "known_error": "It usually reads low, and it failed its check on films. For about 55 bulk oxide glasses at room temperature, it gave a median 0.8 of the measured value, and 0.65 to 1.1 for eight in ten. About a quarter of those were measured as diffusivities, which we multiplied by our own heat capacities. For 19 oxide and nitride films the median was 0.8 too, but that range was 0.5 to 1.6, and it predicted the changes between one laboratory's films no better than assuming none. In–Zn and In–Ga–Zn oxides read 0.45 to 0.75, and no oxide of Hf or Zr could be checked. Other temperatures are nearly unchecked, and the cold values can be much lower still, as Si₃N₄'s was at 100 K.", "at_300_k_w_per_m_k": 1.3, "along_x_y_and_z_at_300_k_w_per_m_k": [1.3, 1.31, 1.28], "by_temperature_w_per_m_k": {"100 K": 0.516, "150 K": 0.803, "200 K": 1.02, "250 K": 1.18, "300 K": 1.3, "400 K": 1.45, "500 K": 1.53, "600 K": 1.59}}, "dielectric_response": {"method": "Perturbation theory in r²SCAN+rVV10 by our DFT code, on a shifted 2×2×2 mesh, with the ions' part from the harmonic modes at Γ. One soft mode can dominate that part in a cell.", "known_error": "These weren't themselves checked against measurements. In 356 oxide cells both constants were a median 2% above those of a method in VASP, whose static constant erred by about 25% against measured oxides. That one was 1.6 to 1.8 times too high for five of nine films with much La or Zr, and only 0.4 to 0.6 of the four highest measured constants, those of Nb₂O₅, SrTa₂O₆, LaLuO₃ and a bismuth borate.", "electronic_dielectric_constant": 2.79, "static_dielectric_constant": 10.2, "mean_born_charges_e": {"Al": 2.67, "Mg": 2.0, "O": -1.84, "Sr": 2.47}}, "run_times": ["r²SCAN+rVV10 relaxation, perturbation theory with a field and Allen–Feldman sums in our DFT code (103 atoms): 356 s on 16 vCPUs (AMD EPYC)."]}